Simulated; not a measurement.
{"formula": "K6PdF12", "space_group": "R-3", "property": "relaxed structure and formation energy", "method": {"name": "r²SCAN", "program": "dft", "known_error": "On oxides and halides in our tests, it missed measured formation enthalpies by 0.07 eV per atom and volumes by 1% on average. Its competing phases and elements may have used any of our builds. Put on one zero, their energies agreed within 0.13 meV per atom in nine of ten, but about one magnetic run in fifty ended in another state."}, "notes": ["The hull is built from a list of measured and predicted phases of these elements, in the same method. Most of those were relaxed by a learned potential and then loosely by DFT, which in a few left the potential's cell as it was.", "In our tests the cohesive energies of 22 transition metals missed by 0.4 eV per atom on average, and a compound carries its elements' errors in proportion.", "The states at the Fermi level are averaged over about 0.1 eV.", "A label such as F1 counts that element's sites, in the structure's order.", "The formation energy is relative to bcc K, fcc Pd (ferromagnetic in r²SCAN, unlike the real metal; the moments lower that metal by about 10 meV per Pd atom) and F₂ molecules.", "Our list of phases has no other structure of this formula, so none was compared.", "Without a U, r²SCAN can turn an insulating oxide or halide with moments into a metal.", "r²SCAN can give a metal moments that are too large, or that the real one lacks, and can choose the wrong order."], "caution": "Some of these results are doubtful; see the notes after them.", "values": {"formation_energy_eV_per_atom": -2.304, "energy_above_hull_meV_per_atom": 66, "cohesive_energy_eV_per_atom": 3.34, "band_gap_eV": 0.0, "states_at_fermi_level_per_eV_per_atom": 0.65, "unenhanced_sommerfeld_coefficient_mJ_per_K2_per_mol_of_atoms": 1.54, "density_g_per_cm3": 2.64, "volume_Å3_per_atom": 18.83, "magnetic_order": "ferromagnetic", "kind_of_order_is_decided_in_this_method": false, "net_moment_μB_per_formula_unit": 2.0, "dimensions_of_bonding": 3, "is_polar": false, "nearest_neighbours_Å": {"Pd–F": 1.92, "F–F": 2.35, "K–F": 2.56}, "neighbours": {"K": "7 F at 2.56 to 2.87 Å", "Pd": "6 F at 1.92 Å [PdF₆ octahedron]", "F1": "1 Pd at 1.92 Å and 3 K (1 at 2.74, 1 at 2.77 and 1 at 2.87 Å)", "F2": "1 F at 2.35 Å and 4 K at 2.56 to 2.63 Å"}, "shortest_distances_of_other_pairs_Å": {"K–Pd": 3.86, "K–K": 3.87}, "lowest_mixture_of_other_formulas": [{"formula": "K2PdF6", "space_group": "P-3m1", "share_of_atoms": 0.474, "formation_energy_eV_per_atom": -2.335, "structure_is_from": "the Materials Project"}, {"formula": "KF2", "space_group": "I4/mmm", "share_of_atoms": 0.316, "formation_energy_eV_per_atom": -2.048, "structure_is_from": "our own calculations"}, {"formula": "KF", "space_group": "Fm-3m", "share_of_atoms": 0.21, "formation_energy_eV_per_atom": -2.929, "structure_is_from": "the Materials Project"}], "energy_above_that_mixture_meV_per_atom": 66}, "structure": {"cell": {"a": 10.898, "c": 10.436}, "sites": [["K", "18f", 0.07, 0.478, 0.3189], ["Pd", "3a", 0, 0, 0], ["F", "18f", 0.0435, 0.1636, 0.8978], ["F", "18f", 0.0736, 0.2547, 0.4]], "relaxed_in": "r²SCAN", "before_relaxation": {"source": "a calculated one from the Alexandria database", "space_group": "R-3", "cell": {"a": 11.116, "c": 10.601}, "sites": [["K", "18f", 0.0716, 0.4767, 0.3185], ["Pd", "3a", 0, 0, 0], ["F", "18f", 0.0466, 0.1645, 0.8977], ["F", "18f", 0.0694, 0.2524, 0.399]]}}, "notes_on_the_results": {"notes": ["DFT reaches this structure both by itself and after a learned potential has taken the relaxation's first steps. No distortion of lower symmetry was looked for, except any that an order of spins or orbitals brings, so the crystal may be unstable against one.", "The magnetic order is undecided, since the lowest states are too close to rank with confidence.", "Any gap is under 0.05 eV. Its Fermi level lies less than 0.1 eV above a gap of about 1.0 eV, with 1 electron between them for every 19 atoms, and less than 0.1 eV below a gap of about 1.8 eV, with 2 holes between them for every 19 atoms."]}, "run_times": {"relaxation_and_ground_state": ["The learned potential PET-MAD, first guess at the structure, which DFT may not use (19 atoms): 15 s on 4 vCPUs (AMD EPYC).", "r²SCAN single point, 11 runs (spin-polarised): from 7 s (19 atoms, 54 k-points, light settings) to 7.3 min (38 atoms, 162 k-points) on 16 vCPUs (Intel Xeon), summing to 12 min.", "r²SCAN single point, 2 runs (19 atoms): 8 s (54 k-points, light settings) and 18 s (28 k-points, spin-polarised) on 4 vCPUs (Intel Xeon).", "r²SCAN relaxation, 2 runs (19 atoms, spin-polarised, 5 steps): 29 s (5×5×5 k-mesh) and 30 s (54 k-points) on 16 vCPUs (Intel Xeon).", "r²SCAN single point, 4 runs (spin-polarised, light settings): from 24 s (38 atoms, 3×3×3 k-mesh) to 3.6 min (19 atoms, 54 k-points) on 16 vCPUs (Intel Xeon), summing to 8.5 min.", "r²SCAN single point with band energies, 2 runs (19 atoms, 324 k-points, spin-polarised): 38 s (bands at 49 k-points) and 54 s (bands at 108 k-points) on 16 vCPUs (Intel Xeon).", "Together these used 6.2 vCPU-hours."]}}